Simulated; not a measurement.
{"material": "amorphous Ba₀.₇Nb₀.₃O₁.₄₅ on 4H-SiC", "family": "amorphous insulators on GaN and silicon carbide", "design": {"channel": "4H-SiC", "host": "Ba", "guest": "Nb", "share": 0.3, "nitrogen": 0}, "what": "one periodic stack of amorphous Ba₀.₇Nb₀.₃O₁.₄₅ and 4H-SiC(0001), with two interfaces", "formula": "Ba24Nb10C120H24O61Si120", "method": "Quenched from the melt with the learned potential PET-MAD, and partly relaxed in r²SCAN with the channel's inner planes held. The barriers use this stack's line-up, HSE06 edges for the channel, and dielectric-dependent PBE0 edges for the vibrating glass. The channel is two mirrored halves, whose backs are capped with hydrogen and face each other across a gap.", "check_against_measurements": {"summary": "Barriers for holes were compared with 18 photoemission values from three groups, mostly of simple oxides on GaN. A change of insulator within one group's values was 0.63 eV off, against 1.03 eV for predicting no change, but among the metal oxides alone it was hardly better than predicting no change. Barriers for electrons failed the same check (1.6 eV off, no better than no change), and oxynitrides, the interface's own dipole and the other properties are unchecked.", "properties": {"barrier for holes": {"bar": "missed, with an error in a change of 0.63 eV, where 0.5 was allowed and predicting no change gives 1.03", "least_change_taken_as_resolved": "0.65 eV"}}, "failed": {"barrier for electrons": "an error in a change of 1.63 eV, against a bar of 0.50 and 1.60 for predicting no change"}}, "known_limit": "Against 12 measured cases on GaN and SiC, ten of this method's conduction edges were within about 0.8 eV, as often high as low. MgO's was about 3 eV too low, and that of an oxide of Al and Ti 1.5 eV too high. So a change in the barrier for electrons between insulators was no better than predicting none.", "caveats": ["By our own rule, a cell is partly crystallised if its cations' strongest Bragg peak is over half a perfect crystal's. Glassy ones have 0.15 to 0.4 of it, and some lie between.", "The hybrid's gaps of these glasses can miss those of real films by about 2 eV either way. Silica's is 9.9 eV against a measured 8.9 (Afanas'ev and Stesmans, 2000), and MgO's barriers on GaN are 2.3 eV for holes and 0.1 for electrons, against a measured 1.2 and 2.8 (Supardan and colleagues, 2019)."], "quench_ps": 13.8, "partly_crystallised": false, "strongest_bragg_peak_of_the_cations": 0.285, "barriers_ev": {"electrons": 0.659, "holes": 1.28}, "r2scan_gap_at_one_k_point_ev": 1.667, "largest_force_left_ev_angstrom": 0.195, "structure_from_learned_potential": {"lattice_angstrom": [[9.228, 5.328, 0.0], [-9.228, 5.328, 0.0], [0.0, 0.0, 49.208]], "sites_fractional": [["Si", 0.0001, 0.5001, 0.5566], ["Si", 0.1651, 0.834, 0.5567], ["Si", 0.0025, 0.003, 0.5589], ["Si", 0.1718, 0.3373, 0.5574], ["Si", 0.3299, 0.6676, 0.5575], ["Si", 0.334, 0.1663, 0.5572], ["Si", 0.5028, 0.501, 0.5568], ["Si", 0.6671, 0.8318, 0.5595], ["Si", 0.4991, 0.9966, 0.556], ["Si", 0.6688, 0.334, 0.5561], ["Si", 0.8322, 0.6638, 0.5578], ["Si", 0.8374, 0.1666, 0.5552], ["C", 0.1648, 0.6675, 0.5439], ["C", 0.3337, 0.9996, 0.5444], ["C", 0.1694, 0.1681, 0.5446], ["C", 0.3371, 0.5041, 0.5445], ["C", 0.5, 0.8321, 0.5449], ["C", 0.5011, 0.3327, 0.5445], ["C", 0.6671, 0.6671, 0.5445], ["C", 0.8338, 0.9986, 0.5448], ["C", 0.6669, 0.1655, 0.5443], ["C", 0.8334, 0.4976, 0.5439], ["C", 0.9998, 0.8344, 0.5448], ["C", 0.0023, 0.3346, 0.5441], ["Si", 0.1661, 0.6668, 0.5057], ["Si", 0.3329, 0.9997, 0.5057], ["Si", 0.1669, 0.1666, 0.5062], ["Si", 0.3344, 0.5011, 0.506], ["Si", 0.5002, 0.8327, 0.5062], ["Si", 0.5001, 0.3334, 0.5058], ["Si", 0.6666, 0.6672, 0.5062], ["Si", 0.8334, 0.9991, 0.5062], ["Si", 0.6666, 0.1664, 0.5055], ["Si", 0.8333, 0.4996, 0.5057], ["Si", 0.9997, 0.8337, 0.5063], ["Si", 0.0006, 0.3336, 0.5057], ["C", 0.1667, 0.5, 0.4931], ["C", 0.3333, 0.8333, 0.4931], ["C", 0.1667, 1.0, 0.4931], ["C", 0.3333, 0.3333, 0.4931], ["C", 0.5, 0.6667, 0.4931], ["C", 0.5, 0.1667, 0.4931], ["C", 0.6667, 0.5, 0.4931], ["C", 0.8333, 0.8333, 0.4931], ["C", 0.6667, 1.0, 0.4931], ["C", 0.8333, 0.3333, 0.4931], ["C", 0.0, 0.6667, 0.4931], ["C", 0.0, 0.1667, 0.4931], ["Si", 0.1667, 0.5, 0.4546], ["Si", 0.3333, 0.8333, 0.4546], ["Si", 0.1667, 1.0, 0.4546], ["Si", 0.3333, 0.3333, 0.4546], ["Si", 0.5, 0.6667, 0.4546], ["Si", 0.5, 0.1667, 0.4546], ["Si", 0.6667, 0.5, 0.4546], ["Si", 0.8333, 0.8333, 0.4546], ["Si", 0.6667, 1.0, 0.4546], ["Si", 0.8333, 0.3333, 0.4546], ["Si", 0.0, 0.6667, 0.4546], ["Si", 0.0, 0.1667, 0.4546], ["C", 0.1667, 0.6667, 0.4418], ["C", 0.3333, 0.0, 0.4418], ["C", 0.1667, 0.1667, 0.4418], ["C", 0.3333, 0.5, 0.4418], ["C", 0.5, 0.8333, 0.4418], ["C", 0.5, 0.3333, 0.4418], ["C", 0.6667, 0.6667, 0.4418], ["C", 0.8333, 0.0, 0.4418], ["C", 0.6667, 0.1667, 0.4418], ["C", 0.8333, 0.5, 0.4418], ["C", 0.0, 0.8333, 0.4418], ["C", 0.0, 0.3333, 0.4418], ["Si", 0.1667, 0.6667, 0.4034], ["Si", 0.3333, 0.0, 0.4034], ["Si", 0.1667, 0.1667, 0.4034], ["Si", 0.3333, 0.5, 0.4034], ["Si", 0.5, 0.8333, 0.4034], ["Si", 0.5, 0.3333, 0.4034], ["Si", 0.6667, 0.6667, 0.4034], ["Si", 0.8333, 0.0, 0.4034], ["Si", 0.6667, 0.1667, 0.4034], ["Si", 0.8333, 0.5, 0.4034], ["Si", 0.0, 0.8333, 0.4034], ["Si", 0.0, 0.3333, 0.4034], ["C", 1.0, 0.5, 0.3907], ["C", 0.1667, 0.8333, 0.3907], ["C", 0.0, 0.0, 0.3907], ["C", 0.1667, 0.3333, 0.3907], ["C", 0.3333, 0.6667, 0.3907], ["C", 0.3333, 0.1667, 0.3907], ["C", 0.5, 0.5, 0.3907], ["C", 0.6667, 0.8333, 0.3907], ["C", 0.5, 1.0, 0.3907], ["C", 0.6667, 0.3333, 0.3907], ["C", 0.8333, 0.6667, 0.3907], ["C", 0.8333, 0.1667, 0.3907], ["Si", 1.0, 0.5, 0.3522], ["Si", 0.1667, 0.8333, 0.3522], ["Si", 0.0, 0.0, 0.3522], ["Si", 0.1667, 0.3333, 0.3522], ["Si", 0.3333, 0.6667, 0.3522], ["Si", 0.3333, 0.1667, 0.3522], ["Si", 0.5, 0.5, 0.3522], ["Si", 0.6667, 0.8333, 0.3522], ["Si", 0.5, 1.0, 0.3522], ["Si", 0.6667, 0.3333, 0.3522], ["Si", 0.8333, 0.6667, 0.3522], ["Si", 0.8333, 0.1667, 0.3522], ["C", 0.1667, 0.6667, 0.3394], ["C", 0.3333, 0.0, 0.3394], ["C", 0.1667, 0.1667, 0.3394], ["C", 0.3333, 0.5, 0.3394], ["C", 0.5, 0.8333, 0.3394], ["C", 0.5, 0.3333, 0.3394], ["C", 0.6667, 0.6667, 0.3394], ["C", 0.8333, 0.0, 0.3394], ["C", 0.6667, 0.1667, 0.3394], ["C", 0.8333, 0.5, 0.3394], ["C", 0.0, 0.8333, 0.3394], ["C", 0.0, 0.3333, 0.3394], ["H", 0.1667, 0.6667, 0.3177], ["H", 0.3333, 0.0, 0.3177], ["H", 0.1667, 0.1667, 0.3177], ["H", 0.3333, 0.5, 0.3177], ["H", 0.5, 0.8333, 0.3177], ["H", 0.5, 0.3333, 0.3177], ["H", 0.6667, 0.6667, 0.3177], ["H", 0.8333, 0.0, 0.3177], ["H", 0.6667, 0.1667, 0.3177], ["H", 0.8333, 0.5, 0.3177], ["H", 0.0, 0.8333, 0.3177], ["H", 0.0, 0.3333, 0.3177], ["Si", 0.0078, 0.5042, 0.9982], ["Si", 0.1658, 0.8346, 0.9977], ["Si", 0.9992, 0.0009, 0.0079], ["Si", 0.1677, 0.3372, 0.9986], ["Si", 0.3359, 0.672, 0.9998], ["Si", 0.3295, 0.162, 0.998], ["Si", 0.5001, 0.5027, 0.008], ["Si", 0.6697, 0.8382, 0.9984], ["Si", 0.5031, 0.005, 0.9975], ["Si", 0.6695, 0.336, 0.9991], ["Si", 0.8288, 0.6647, 0.9986], ["Si", 0.8324, 0.1763, 0.9992], ["C", 0.169, 0.6708, 0.0125], ["C", 0.3336, 0.0003, 0.0117], ["C", 0.1676, 0.1696, 0.0124], ["C", 0.3322, 0.5016, 0.0132], ["C", 0.5035, 0.8379, 0.0119], ["C", 0.4987, 0.3331, 0.0118], ["C", 0.6668, 0.6702, 0.0132], ["C", 0.8337, 0.0058, 0.0124], ["C", 0.6657, 0.1697, 0.013], ["C", 0.8369, 0.5021, 0.0117], ["C", 0.9973, 0.8323, 0.0126], ["C", 0.003, 0.3365, 0.0124], ["Si", 0.1672, 0.6679, 0.0506], ["Si", 0.3337, 0.9995, 0.0502], ["Si", 0.1673, 0.1677, 0.0516], ["Si", 0.3321, 0.5006, 0.0519], ["Si", 0.5003, 0.8347, 0.0504], ["Si", 0.5001, 0.332, 0.0514], ["Si", 0.6672, 0.6679, 0.0518], ["Si", 0.8325, 0.0014, 0.0516], ["Si", 0.6665, 0.1673, 0.0508], ["Si", 0.8346, 0.5, 0.0504], ["Si", 1.0, 0.8321, 0.0515], ["Si", 0.0002, 0.3342, 0.0507], ["C", 0.1667, 0.5, 0.0638], ["C", 0.3333, 0.8333, 0.0638], ["C", 0.1667, 1.0, 0.0638], ["C", 0.3333, 0.3333, 0.0638], ["C", 0.5, 0.6667, 0.0638], ["C", 0.5, 0.1667, 0.0638], ["C", 0.6667, 0.5, 0.0638], ["C", 0.8333, 0.8333, 0.0638], ["C", 0.6667, 1.0, 0.0638], ["C", 0.8333, 0.3333, 0.0638], ["C", 0.0, 0.6667, 0.0638], ["C", 0.0, 0.1667, 0.0638], ["Si", 0.1667, 0.5, 0.1023], ["Si", 0.3333, 0.8333, 0.1023], ["Si", 0.1667, 1.0, 0.1023], ["Si", 0.3333, 0.3333, 0.1023], ["Si", 0.5, 0.6667, 0.1023], ["Si", 0.5, 0.1667, 0.1023], ["Si", 0.6667, 0.5, 0.1023], ["Si", 0.8333, 0.8333, 0.1023], ["Si", 0.6667, 1.0, 0.1023], ["Si", 0.8333, 0.3333, 0.1023], ["Si", 0.0, 0.6667, 0.1023], ["Si", 0.0, 0.1667, 0.1023], ["C", 0.1667, 0.6667, 0.1152], ["C", 0.3333, 0.0, 0.1152], ["C", 0.1667, 0.1667, 0.1152], ["C", 0.3333, 0.5, 0.1152], ["C", 0.5, 0.8333, 0.1152], ["C", 0.5, 0.3333, 0.1152], ["C", 0.6667, 0.6667, 0.1152], ["C", 0.8333, 0.0, 0.1152], ["C", 0.6667, 0.1667, 0.1152], ["C", 0.8333, 0.5, 0.1152], ["C", 0.0, 0.8333, 0.1152], ["C", 0.0, 0.3333, 0.1152], ["Si", 0.1667, 0.6667, 0.1535], ["Si", 0.3333, 0.0, 0.1535], ["Si", 0.1667, 0.1667, 0.1535], ["Si", 0.3333, 0.5, 0.1535], ["Si", 0.5, 0.8333, 0.1535], ["Si", 0.5, 0.3333, 0.1535], ["Si", 0.6667, 0.6667, 0.1535], ["Si", 0.8333, 0.0, 0.1535], ["Si", 0.6667, 0.1667, 0.1535], ["Si", 0.8333, 0.5, 0.1535], ["Si", 0.0, 0.8333, 0.1535], ["Si", 0.0, 0.3333, 0.1535], ["C", 1.0, 0.5, 0.1662], ["C", 0.1667, 0.8333, 0.1662], ["C", 0.0, 0.0, 0.1662], ["C", 0.1667, 0.3333, 0.1662], ["C", 0.3333, 0.6667, 0.1662], ["C", 0.3333, 0.1667, 0.1662], ["C", 0.5, 0.5, 0.1662], ["C", 0.6667, 0.8333, 0.1662], ["C", 0.5, 1.0, 0.1662], ["C", 0.6667, 0.3333, 0.1662], ["C", 0.8333, 0.6667, 0.1662], ["C", 0.8333, 0.1667, 0.1662], ["Si", 1.0, 0.5, 0.2047], ["Si", 0.1667, 0.8333, 0.2047], ["Si", 0.0, 0.0, 0.2047], ["Si", 0.1667, 0.3333, 0.2047], ["Si", 0.3333, 0.6667, 0.2047], ["Si", 0.3333, 0.1667, 0.2047], ["Si", 0.5, 0.5, 0.2047], ["Si", 0.6667, 0.8333, 0.2047], ["Si", 0.5, 1.0, 0.2047], ["Si", 0.6667, 0.3333, 0.2047], ["Si", 0.8333, 0.6667, 0.2047], ["Si", 0.8333, 0.1667, 0.2047], ["C", 0.1667, 0.6667, 0.2175], ["C", 0.3333, 0.0, 0.2175], ["C", 0.1667, 0.1667, 0.2175], ["C", 0.3333, 0.5, 0.2175], ["C", 0.5, 0.8333, 0.2175], ["C", 0.5, 0.3333, 0.2175], ["C", 0.6667, 0.6667, 0.2175], ["C", 0.8333, 0.0, 0.2175], ["C", 0.6667, 0.1667, 0.2175], ["C", 0.8333, 0.5, 0.2175], ["C", 0.0, 0.8333, 0.2175], ["C", 0.0, 0.3333, 0.2175], ["H", 0.1667, 0.6667, 0.2392], ["H", 0.3333, 0.0, 0.2392], ["H", 0.1667, 0.1667, 0.2392], ["H", 0.3333, 0.5, 0.2392], ["H", 0.5, 0.8333, 0.2392], ["H", 0.5, 0.3333, 0.2392], ["H", 0.6667, 0.6667, 0.2392], ["H", 0.8333, 0.0, 0.2392], ["H", 0.6667, 0.1667, 0.2392], ["H", 0.8333, 0.5, 0.2392], ["H", 0.0, 0.8333, 0.2392], ["H", 0.0, 0.3333, 0.2392], ["O", 0.0207, 0.6666, 0.6402], ["O", 0.4152, 0.7486, 0.7069], ["Ba", 0.4406, 0.7874, 0.7979], ["O", 0.8247, 0.1868, 0.9667], ["O", 0.9858, 0.7306, 0.8006], ["Ba", 0.6926, 0.6252, 0.6974], ["O", 0.338, 0.6585, 0.9673], ["O", 0.3853, 0.2849, 0.7971], ["O", 0.0239, 0.4597, 0.7896], ["O", 0.7793, 0.8601, 0.7293], ["Ba", 0.2693, 0.9732, 0.9226], ["O", 0.1917, 0.0075, 0.6433], ["O", 0.3437, 0.5774, 0.7599], ["O", 0.168, 0.519, 0.6399], ["O", 0.1961, 0.6808, 0.8306], ["Nb", 0.124, 0.1257, 0.8698], ["Ba", 0.848, 0.425, 0.6686], ["Ba", 0.1908, 0.7752, 0.6868], ["Nb", 0.3059, 0.9904, 0.6187], ["O", 0.0583, 0.0609, 0.8303], ["O", 0.0071, 0.5082, 0.5902], ["O", 0.1768, 0.8445, 0.5909], ["O", 0.7275, 0.1034, 0.7424], ["O", 0.7961, 0.3704, 0.9153], ["O", 0.3466, 0.1614, 0.5911], ["O", 0.2054, 0.674, 0.9179], ["Ba", 0.5991, 0.28, 0.8201], ["O", 0.1649, 0.3154, 0.8576], ["O", 0.6646, 0.3198, 0.5913], ["O", 0.5167, 0.1674, 0.9184], ["O", 0.504, 0.0028, 0.5909], ["Nb", 0.685, 0.2086, 0.9364], ["Ba", 0.8895, 0.2739, 0.8773], ["O", 0.3142, 0.1592, 0.9659], ["O", 0.3691, 0.5458, 0.9193], ["O", 0.3586, 0.3374, 0.639], ["Ba", 0.653, 0.968, 0.6886], ["Ba", 0.8834, 0.4243, 0.7425], ["O", 0.2719, 0.0019, 0.7187], ["Nb", 0.011, 0.5792, 0.8149], ["Ba", 0.878, 0.8077, 0.6258], ["O", 0.8755, 0.4649, 0.841], ["Ba", 0.501, 0.1532, 0.7519], ["O", 0.6851, 0.7963, 0.663], ["O", 0.0317, 0.5075, 0.9655], ["O", 0.4941, 0.1605, 0.632], ["Ba", 0.1524, 0.2875, 0.8007], ["Ba", 0.5551, 0.5322, 0.7804], ["O", 0.7179, 0.8847, 0.7876], ["Nb", 0.3204, 0.5634, 0.7223], ["O", 0.8096, 0.6608, 0.9668], ["Nb", 0.6713, 0.1576, 0.6092], ["O", 0.9989, 0.094, 0.7623], ["O", 0.9434, 0.6601, 0.7117], ["O", 0.6508, 0.4686, 0.642], ["O", 0.6939, 0.4047, 0.7761], ["O", 0.5057, 0.4828, 0.5906], ["Ba", 0.9414, 0.6255, 0.9315], ["O", 0.8264, 0.6461, 0.5896], ["O", 0.829, 0.1715, 0.5895], ["Ba", 0.5277, 0.8284, 0.9311], ["O", 0.4788, 0.0375, 0.7985], ["O", 0.6518, 0.3205, 0.7027], ["O", 0.3103, 0.6729, 0.5904], ["O", 0.1819, 0.3483, 0.9658], ["O", 0.1993, 0.173, 0.907], ["O", 0.9288, 0.0228, 0.8806], ["O", 0.1308, 0.49, 0.7114], ["O", 0.063, 0.3643, 0.9162], ["Nb", 0.1964, 0.5164, 0.9368], ["O", 0.6604, 0.3318, 0.9663], ["Ba", 0.0421, 0.8684, 0.7451], ["Nb", 0.1406, 0.6355, 0.6171], ["O", 0.7317, 0.0866, 0.9161], ["O", 0.5314, 0.6712, 0.8328], ["O", 0.7485, 0.165, 0.6426], ["O", 0.6615, 0.8271, 0.5921], ["Ba", 0.3928, 0.2249, 0.6869], ["O", 0.2296, 0.0248, 0.8668], ["O", 0.0076, 0.0138, 0.5915], ["O", 0.1808, 0.3516, 0.5895], ["Ba", 0.97, 0.0995, 0.9367], ["O", 0.3206, 0.8365, 0.6348], ["O", 0.1451, 0.8311, 0.9657], ["Ba", 0.3243, 0.5782, 0.8662], ["Nb", 0.8028, 0.9923, 0.7563], ["Ba", 0.4415, 0.3596, 0.9335], ["O", 0.6934, 0.8498, 0.9664], ["Ba", 0.0736, 0.2184, 0.6272], ["O", 0.4122, 0.4603, 0.7116], ["Nb", 0.5066, 0.3543, 0.6183], ["Ba", 0.4761, 0.6639, 0.6282], ["O", 0.5147, 0.0145, 0.9646], ["Ba", 0.23, 0.9711, 0.8186], ["Ba", 0.8106, 0.8341, 0.8343]]}, "structure_after_r2scan": {"lattice_angstrom": [[9.228, 5.328, 0.0], [-9.228, 5.328, 0.0], [0.0, 0.0, 49.208]], "sites_fractional": [["Si", 0.9999, 0.4991, 0.5562], ["Si", 0.1647, 0.8333, 0.5564], ["Si", 0.002, 0.0027, 0.5584], ["Si", 0.171, 0.3361, 0.5573], ["Si", 0.3302, 0.6668, 0.5571], ["Si", 0.3336, 0.1657, 0.5571], ["Si", 0.5021, 0.4999, 0.5568], ["Si", 0.6672, 0.8314, 0.559], ["Si", 0.4987, 0.9955, 0.5555], ["Si", 0.6689, 0.3338, 0.556], ["Si", 0.8318, 0.6632, 0.5577], ["Si", 0.8368, 0.1662, 0.5548], ["C", 0.165, 0.667, 0.5438], ["C", 0.3335, 0.9992, 0.5443], ["C", 0.1693, 0.1676, 0.5445], ["C", 0.3367, 0.503, 0.5444], ["C", 0.4999, 0.8314, 0.5445], ["C", 0.5011, 0.3322, 0.5445], ["C", 0.6667, 0.6661, 0.5445], ["C", 0.8336, 0.9984, 0.5445], ["C", 0.6665, 0.1652, 0.5441], ["C", 0.8335, 0.4975, 0.5438], ["C", 0.9994, 0.8337, 0.5448], ["C", 0.0021, 0.3338, 0.5439], ["Si", 0.1661, 0.6667, 0.5056], ["Si", 0.3328, 0.9996, 0.5056], ["Si", 0.167, 0.1666, 0.5062], ["Si", 0.3344, 0.501, 0.506], ["Si", 0.5001, 0.8324, 0.506], ["Si", 0.5001, 0.3334, 0.5058], ["Si", 0.6665, 0.6669, 0.5062], ["Si", 0.8334, 0.9991, 0.5061], ["Si", 0.6665, 0.1663, 0.5054], ["Si", 0.8332, 0.4995, 0.5057], ["Si", 0.9996, 0.8335, 0.5063], ["Si", 0.0006, 0.3334, 0.5056], ["C", 0.1667, 0.5, 0.4931], ["C", 0.3333, 0.8333, 0.4931], ["C", 0.1667, 1.0, 0.4931], ["C", 0.3333, 0.3333, 0.4931], ["C", 0.5, 0.6667, 0.4931], ["C", 0.5, 0.1667, 0.4931], ["C", 0.6667, 0.5, 0.4931], ["C", 0.8333, 0.8333, 0.4931], ["C", 0.6667, 1.0, 0.4931], ["C", 0.8333, 0.3333, 0.4931], ["C", 0.0, 0.6667, 0.4931], ["C", 0.0, 0.1667, 0.4931], ["Si", 0.1667, 0.5, 0.4546], ["Si", 0.3333, 0.8333, 0.4546], ["Si", 0.1667, 1.0, 0.4546], ["Si", 0.3333, 0.3333, 0.4546], ["Si", 0.5, 0.6667, 0.4546], ["Si", 0.5, 0.1667, 0.4546], ["Si", 0.6667, 0.5, 0.4546], ["Si", 0.8333, 0.8333, 0.4546], ["Si", 0.6667, 1.0, 0.4546], ["Si", 0.8333, 0.3333, 0.4546], ["Si", 0.0, 0.6667, 0.4546], ["Si", 0.0, 0.1667, 0.4546], ["C", 0.1667, 0.6667, 0.4418], ["C", 0.3333, 0.0, 0.4418], ["C", 0.1667, 0.1667, 0.4418], ["C", 0.3333, 0.5, 0.4418], ["C", 0.5, 0.8333, 0.4418], ["C", 0.5, 0.3333, 0.4418], ["C", 0.6667, 0.6667, 0.4418], ["C", 0.8333, 0.0, 0.4418], ["C", 0.6667, 0.1667, 0.4418], ["C", 0.8333, 0.5, 0.4418], ["C", 0.0, 0.8333, 0.4418], ["C", 0.0, 0.3333, 0.4418], ["Si", 0.1667, 0.6667, 0.4034], ["Si", 0.3333, 0.0, 0.4034], ["Si", 0.1667, 0.1667, 0.4034], ["Si", 0.3333, 0.5, 0.4034], ["Si", 0.5, 0.8333, 0.4034], ["Si", 0.5, 0.3333, 0.4034], ["Si", 0.6667, 0.6667, 0.4034], ["Si", 0.8333, 0.0, 0.4034], ["Si", 0.6667, 0.1667, 0.4034], ["Si", 0.8333, 0.5, 0.4034], ["Si", 0.0, 0.8333, 0.4034], ["Si", 0.0, 0.3333, 0.4034], ["C", 1.0, 0.5, 0.3907], ["C", 0.1667, 0.8333, 0.3907], ["C", 0.0, 0.0, 0.3907], ["C", 0.1667, 0.3333, 0.3907], ["C", 0.3333, 0.6667, 0.3907], ["C", 0.3333, 0.1667, 0.3907], ["C", 0.5, 0.5, 0.3907], ["C", 0.6667, 0.8333, 0.3907], ["C", 0.5, 1.0, 0.3907], ["C", 0.6667, 0.3333, 0.3907], ["C", 0.8333, 0.6667, 0.3907], ["C", 0.8333, 0.1667, 0.3907], ["Si", 1.0, 0.5, 0.3522], ["Si", 0.1667, 0.8333, 0.3522], ["Si", 0.0, 0.0, 0.3522], ["Si", 0.1667, 0.3333, 0.3522], ["Si", 0.3333, 0.6667, 0.3522], ["Si", 0.3333, 0.1667, 0.3522], ["Si", 0.5, 0.5, 0.3522], ["Si", 0.6667, 0.8333, 0.3522], ["Si", 0.5, 1.0, 0.3522], ["Si", 0.6667, 0.3333, 0.3522], ["Si", 0.8333, 0.6667, 0.3522], ["Si", 0.8333, 0.1667, 0.3522], ["C", 0.1667, 0.6667, 0.3394], ["C", 0.3333, 0.0, 0.3394], ["C", 0.1667, 0.1667, 0.3394], ["C", 0.3333, 0.5, 0.3394], ["C", 0.5, 0.8333, 0.3394], ["C", 0.5, 0.3333, 0.3394], ["C", 0.6667, 0.6667, 0.3394], ["C", 0.8333, 0.0, 0.3394], ["C", 0.6667, 0.1667, 0.3394], ["C", 0.8333, 0.5, 0.3394], ["C", 0.0, 0.8333, 0.3394], ["C", 0.0, 0.3333, 0.3394], ["H", 0.1667, 0.6667, 0.3177], ["H", 0.3333, 0.0, 0.3177], ["H", 0.1667, 0.1667, 0.3177], ["H", 0.3333, 0.5, 0.3177], ["H", 0.5, 0.8333, 0.3177], ["H", 0.5, 0.3333, 0.3177], ["H", 0.6667, 0.6667, 0.3177], ["H", 0.8333, 0.0, 0.3177], ["H", 0.6667, 0.1667, 0.3177], ["H", 0.8333, 0.5, 0.3177], ["H", 0.0, 0.8333, 0.3177], ["H", 0.0, 0.3333, 0.3177], ["Si", 0.0064, 0.5024, 0.9984], ["Si", 0.1638, 0.8319, 0.9981], ["Si", 0.9984, 0.999, 0.008], ["Si", 0.1662, 0.335, 0.9992], ["Si", 0.3349, 0.6704, 0.9998], ["Si", 0.3269, 0.159, 0.9982], ["Si", 0.4995, 0.5017, 0.0076], ["Si", 0.6687, 0.8363, 0.9983], ["Si", 0.5018, 0.0026, 0.9975], ["Si", 0.6682, 0.3343, 0.9989], ["Si", 0.8278, 0.6635, 0.9985], ["Si", 0.8313, 0.1746, 0.9994], ["C", 0.1679, 0.6689, 0.0126], ["C", 0.3325, 0.9982, 0.0116], ["C", 0.1664, 0.1679, 0.0127], ["C", 0.3318, 0.5004, 0.0132], ["C", 0.5025, 0.8363, 0.0118], ["C", 0.4974, 0.3317, 0.0116], ["C", 0.6663, 0.669, 0.0132], ["C", 0.8331, 0.0045, 0.0124], ["C", 0.6644, 0.1681, 0.0129], ["C", 0.8358, 0.5008, 0.0115], ["C", 0.9963, 0.8307, 0.0128], ["C", 0.0016, 0.3351, 0.0126], ["Si", 0.1672, 0.6677, 0.0505], ["Si", 0.3335, 0.9989, 0.0501], ["Si", 0.1668, 0.1671, 0.0517], ["Si", 0.3322, 0.5004, 0.0519], ["Si", 0.5, 0.8343, 0.0503], ["Si", 0.4998, 0.332, 0.0513], ["Si", 0.6667, 0.6674, 0.0517], ["Si", 0.8324, 0.0012, 0.0515], ["Si", 0.6664, 0.1671, 0.0507], ["Si", 0.8344, 0.4997, 0.0502], ["Si", 0.9997, 0.8318, 0.0515], ["Si", 0.9999, 0.3339, 0.0507], ["C", 0.1667, 0.5, 0.0638], ["C", 0.3333, 0.8333, 0.0638], ["C", 0.1667, 1.0, 0.0638], ["C", 0.3333, 0.3333, 0.0638], ["C", 0.5, 0.6667, 0.0638], ["C", 0.5, 0.1667, 0.0638], ["C", 0.6667, 0.5, 0.0638], ["C", 0.8333, 0.8333, 0.0638], ["C", 0.6667, 1.0, 0.0638], ["C", 0.8333, 0.3333, 0.0638], ["C", 0.0, 0.6667, 0.0638], ["C", 0.0, 0.1667, 0.0638], ["Si", 0.1667, 0.5, 0.1023], ["Si", 0.3333, 0.8333, 0.1023], ["Si", 0.1667, 1.0, 0.1023], ["Si", 0.3333, 0.3333, 0.1023], ["Si", 0.5, 0.6667, 0.1023], ["Si", 0.5, 0.1667, 0.1023], ["Si", 0.6667, 0.5, 0.1023], ["Si", 0.8333, 0.8333, 0.1023], ["Si", 0.6667, 1.0, 0.1023], ["Si", 0.8333, 0.3333, 0.1023], ["Si", 0.0, 0.6667, 0.1023], ["Si", 0.0, 0.1667, 0.1023], ["C", 0.1667, 0.6667, 0.1152], ["C", 0.3333, 0.0, 0.1152], ["C", 0.1667, 0.1667, 0.1152], ["C", 0.3333, 0.5, 0.1152], ["C", 0.5, 0.8333, 0.1152], ["C", 0.5, 0.3333, 0.1152], ["C", 0.6667, 0.6667, 0.1152], ["C", 0.8333, 0.0, 0.1152], ["C", 0.6667, 0.1667, 0.1152], ["C", 0.8333, 0.5, 0.1152], ["C", 0.0, 0.8333, 0.1152], ["C", 0.0, 0.3333, 0.1152], ["Si", 0.1667, 0.6667, 0.1535], ["Si", 0.3333, 0.0, 0.1535], ["Si", 0.1667, 0.1667, 0.1535], ["Si", 0.3333, 0.5, 0.1535], ["Si", 0.5, 0.8333, 0.1535], ["Si", 0.5, 0.3333, 0.1535], ["Si", 0.6667, 0.6667, 0.1535], ["Si", 0.8333, 0.0, 0.1535], ["Si", 0.6667, 0.1667, 0.1535], ["Si", 0.8333, 0.5, 0.1535], ["Si", 0.0, 0.8333, 0.1535], ["Si", 0.0, 0.3333, 0.1535], ["C", 1.0, 0.5, 0.1662], ["C", 0.1667, 0.8333, 0.1662], ["C", 0.0, 0.0, 0.1662], ["C", 0.1667, 0.3333, 0.1662], ["C", 0.3333, 0.6667, 0.1662], ["C", 0.3333, 0.1667, 0.1662], ["C", 0.5, 0.5, 0.1662], ["C", 0.6667, 0.8333, 0.1662], ["C", 0.5, 1.0, 0.1662], ["C", 0.6667, 0.3333, 0.1662], ["C", 0.8333, 0.6667, 0.1662], ["C", 0.8333, 0.1667, 0.1662], ["Si", 1.0, 0.5, 0.2047], ["Si", 0.1667, 0.8333, 0.2047], ["Si", 0.0, 0.0, 0.2047], ["Si", 0.1667, 0.3333, 0.2047], ["Si", 0.3333, 0.6667, 0.2047], ["Si", 0.3333, 0.1667, 0.2047], ["Si", 0.5, 0.5, 0.2047], ["Si", 0.6667, 0.8333, 0.2047], ["Si", 0.5, 1.0, 0.2047], ["Si", 0.6667, 0.3333, 0.2047], ["Si", 0.8333, 0.6667, 0.2047], ["Si", 0.8333, 0.1667, 0.2047], ["C", 0.1667, 0.6667, 0.2175], ["C", 0.3333, 0.0, 0.2175], ["C", 0.1667, 0.1667, 0.2175], ["C", 0.3333, 0.5, 0.2175], ["C", 0.5, 0.8333, 0.2175], ["C", 0.5, 0.3333, 0.2175], ["C", 0.6667, 0.6667, 0.2175], ["C", 0.8333, 0.0, 0.2175], ["C", 0.6667, 0.1667, 0.2175], ["C", 0.8333, 0.5, 0.2175], ["C", 0.0, 0.8333, 0.2175], ["C", 0.0, 0.3333, 0.2175], ["H", 0.1667, 0.6667, 0.2392], ["H", 0.3333, 0.0, 0.2392], ["H", 0.1667, 0.1667, 0.2392], ["H", 0.3333, 0.5, 0.2392], ["H", 0.5, 0.8333, 0.2392], ["H", 0.5, 0.3333, 0.2392], ["H", 0.6667, 0.6667, 0.2392], ["H", 0.8333, 0.0, 0.2392], ["H", 0.6667, 0.1667, 0.2392], ["H", 0.8333, 0.5, 0.2392], ["H", 0.0, 0.8333, 0.2392], ["H", 0.0, 0.3333, 0.2392], ["O", 0.0222, 0.6649, 0.6388], ["O", 0.422, 0.7184, 0.7028], ["Ba", 0.4166, 0.7421, 0.8017], ["O", 0.8245, 0.1845, 0.9668], ["O", 0.9444, 0.6547, 0.7961], ["Ba", 0.6856, 0.6256, 0.6924], ["O", 0.3359, 0.6561, 0.9674], ["O", 0.4042, 0.3355, 0.801], ["O", 0.0015, 0.3993, 0.7864], ["O", 0.77, 0.7932, 0.7346], ["Ba", 0.2687, 0.9626, 0.924], ["O", 0.1903, 0.0065, 0.6423], ["O", 0.3577, 0.5769, 0.7581], ["O", 0.1672, 0.5168, 0.6397], ["O", 0.1438, 0.6114, 0.8304], ["Nb", 0.1063, 0.0896, 0.8713], ["Ba", 0.8401, 0.4153, 0.667], ["Ba", 0.1849, 0.7354, 0.6851], ["Nb", 0.3055, 0.987, 0.6183], ["O", 0.0393, 0.0185, 0.8323], ["O", 0.0054, 0.5038, 0.5898], ["O", 0.1763, 0.8426, 0.5907], ["O", 0.7306, 0.0525, 0.7411], ["O", 0.7951, 0.3621, 0.9154], ["O", 0.347, 0.1607, 0.5909], ["O", 0.1995, 0.6615, 0.9177], ["Ba", 0.5504, 0.2333, 0.8173], ["O", 0.1424, 0.2755, 0.8577], ["O", 0.6647, 0.3179, 0.591], ["O", 0.5158, 0.1605, 0.918], ["O", 0.5023, 0.9992, 0.5904], ["Nb", 0.6825, 0.2015, 0.9369], ["Ba", 0.8768, 0.2476, 0.8775], ["O", 0.3077, 0.1521, 0.9661], ["O", 0.3637, 0.5333, 0.9213], ["O", 0.3565, 0.3329, 0.6396], ["Ba", 0.6434, 0.9761, 0.6876], ["Ba", 0.8659, 0.3676, 0.7392], ["O", 0.2658, 0.9593, 0.7154], ["Nb", 0.9687, 0.5066, 0.8116], ["Ba", 0.8851, 0.811, 0.6251], ["O", 0.8271, 0.3875, 0.8364], ["Ba", 0.4916, 0.0793, 0.7486], ["O", 0.7009, 0.8147, 0.6618], ["O", 0.0285, 0.5028, 0.9655], ["O", 0.494, 0.158, 0.6316], ["Ba", 0.1435, 0.2511, 0.8023], ["Ba", 0.5724, 0.5053, 0.7686], ["O", 0.6941, 0.8435, 0.7899], ["Nb", 0.3268, 0.5425, 0.7215], ["O", 0.808, 0.6592, 0.9666], ["Nb", 0.6691, 0.154, 0.6083], ["O", 0.9902, 0.0319, 0.7647], ["O", 0.9218, 0.6145, 0.7078], ["O", 0.6479, 0.4648, 0.6421], ["O", 0.6602, 0.3271, 0.7709], ["O", 0.5028, 0.4819, 0.5908], ["Ba", 0.9378, 0.6205, 0.9313], ["O", 0.8248, 0.6445, 0.5895], ["O", 0.8284, 0.171, 0.589], ["Ba", 0.5244, 0.8176, 0.9307], ["O", 0.4056, 0.9757, 0.7961], ["O", 0.644, 0.2409, 0.6994], ["O", 0.3119, 0.6727, 0.5901], ["O", 0.1781, 0.3431, 0.9664], ["O", 0.1942, 0.1569, 0.9069], ["O", 0.9141, 0.9891, 0.8838], ["O", 0.1344, 0.4667, 0.7122], ["O", 0.0621, 0.3563, 0.9161], ["Nb", 0.1894, 0.5061, 0.9382], ["O", 0.6581, 0.3286, 0.966], ["Ba", 0.0356, 0.8164, 0.744], ["Nb", 0.1409, 0.6313, 0.616], ["O", 0.7288, 0.0775, 0.917], ["O", 0.5143, 0.7068, 0.8456], ["O", 0.7457, 0.1571, 0.6412], ["O", 0.6627, 0.8288, 0.5916], ["Ba", 0.3919, 0.1955, 0.6863], ["O", 0.2017, 0.9769, 0.8698], ["O", 0.0077, 0.0137, 0.591], ["O", 0.1805, 0.3507, 0.5894], ["Ba", 0.9682, 0.0914, 0.9383], ["O", 0.3239, 0.8361, 0.6348], ["O", 0.1385, 0.8229, 0.9661], ["Ba", 0.2872, 0.5442, 0.8705], ["Nb", 0.7947, 0.938, 0.7585], ["Ba", 0.4396, 0.3501, 0.9341], ["O", 0.6923, 0.8474, 0.9664], ["Ba", 0.0717, 0.2146, 0.6266], ["O", 0.4214, 0.4358, 0.7137], ["Nb", 0.5016, 0.3512, 0.6183], ["Ba", 0.4831, 0.6728, 0.6273], ["O", 0.5133, 0.0108, 0.9645], ["Ba", 0.1734, 0.8855, 0.8228], ["Ba", 0.7722, 0.8081, 0.84]]}, "definitions": "The barrier for holes is the channel's valence edge less the insulator's, and that for electrons is the insulator's conduction edge less the channel's. By our own rule, the glass's valence edge passes over one filled level for every 20 anions, which in oxides usually puts it 0.2 to 0.7 eV under the highest, and with nitrogen can put it further. Its conduction edge passes over up to as many empty levels that are spread over fewer than ten atoms.", "run_times": ["r²SCAN and HSE06 on the channel's crystal (8 atoms): 8 s on 16 vCPUs (Intel Xeon).", "melt, quench and vibrations of the glass with PET-MAD, 6 runs (98 atoms): 2,192 to 2,291 s each on 4 vCPUs (AMD EPYC).", "r²SCAN relaxation of the glass in the DFT code, 6 runs (98 atoms): 448 to 1,599 s each on 16 vCPUs (AMD EPYC, Intel Xeon).", "levels of the glass in the DFT code, once with HSE06 and twice with dielectric-dependent PBE0, 6 runs (98 atoms): 342 to 1,246 s each on 16 vCPUs (AMD EPYC, Intel Xeon).", "melt and quench of the insulator on the channel with PET-MAD, 10 runs (263 atoms): 698 to 8,855 s each on 16 vCPUs (AMD EPYC, Intel Xeon).", "r²SCAN relaxation of the stack in the DFT code, 10 runs (359 atoms): 239 to 1,002 s each on 16 vCPUs (AMD EPYC, Intel Xeon)."]}